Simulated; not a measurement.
{"formula": "Cs3PdO2", "space_group": "Pnnm", "property": "refractive index and optical absorption", "method": {"name": "r²SCAN+rVV10 by independent particles, moved to HSE06's gap, without excitons, local fields, phonons or spin–orbit coupling", "program": "dft", "known_error": "We have no test on magnets, and in our tests on 54 other crystals with direct gaps over 1.2 eV, it missed the refractive index measured below the gap by 3% on average."}, "notes": ["The onsets share the error of HSE06's gap. In our one test on a magnet of a 4d or 5d metal HSE06's gap was about 2 eV wider than the measured one, and in 44 magnetic insulators of 3d metals it missed by 0.7 eV on average.", "The remaining notes are on the crystal's structure and ground state.", "Without a U, the gap in r²SCAN+rVV10 of a compound with moments on an open d shell can be several times too narrow.", "r²SCAN+rVV10 can choose the wrong magnetic order, or give one to a crystal that really has none."], "caution": "Some of these results are doubtful; see the notes after them.", "structure": {"cell": {"a": 6.244, "b": 11.593, "c": 4.674}, "sites": [["Cs", "2a", 0, 0, 0], ["Cs", "4g", 0.412, 0.2308, 0], ["Pd", "2c", 0, 0.5, 0], ["O", "4g", 0.2355, 0.6095, 0]], "relaxed_in": "r²SCAN+rVV10", "starting_structure": "a calculated one from the Alexandria database"}, "values": {"refractive_index_at_long_wavelengths": 2.04, "electronic_permittivity": 4.15, "refractive_index_at_589_nm": 1.92, "refractive_index_at_589_nm_by_polarisation": {"along a": 1.74, "along b": 2.13, "along c": 1.89}, "birefringence_at_long_wavelengths": 0.066, "birefringence_at_589_nm": 0.391, "abbe_number": null, "onset_of_direct_absorption_at_1_per_μm_eV": 1.8, "onset_above_band_gap_eV": 0.11, "onset_of_direct_absorption_at_10_per_μm_eV": 1.85, "direct_absorption_at_589_nm_per_μm": 0.37, "efficiency_of_an_ideal_solar_cell_0.5_μm_thick_by_direct_absorption_percent": 12.1}, "ground_state": {"method": "r²SCAN+rVV10", "program": "dft", "energy_above_hull_meV_per_atom": 36, "magnetic_order": "antiferromagnetic"}, "notes_on_the_results": {"notes": ["Every transition is moved up by 1.48 eV, which makes the least direct gap 1.80 eV, as in HSE06. The band gap in HSE06 is 1.69 eV, and without phonons nothing is absorbed between the two.", "The transition across r²SCAN+rVV10's least direct gap is forbidden or nearly so: its Kane energy 2|p|²/m is under 0.01 eV. The first transition at that point whose mean Kane energy is 1 eV or more lies 1.75 eV higher. But absorption is strong just above that gap, so the transition across the least direct gap doesn't describe the edge.", "The polarisations' onsets lie close together: their spread, from where one reaches 1 per μm to where all do, is 0.01 eV.", "Up to 9 eV, the mean ε₂, smoothed by 0.1 eV, has 5 peaks, of which the lowest in energy and the most prominent are 2.2 at 1.9 eV, 4.4 at 3.7 eV, 3.7 at 4.9 eV and 2.9 at 8.1 eV.", "Light of 589 nm lies above the direct gap, so the index there is the real part of a complex one, which we haven't tested and which can change fast with the wavelength. The mean index doesn't rise from 656 nm to 486, where it is 2.55 and 2.11, so it has no Abbe number.", "The mean indices, the absorption, its onsets and the efficiency are from n and k averaged over the three principal polarisations, whose permittivities are the eigenvalues of the complex tensor. The electronic permittivity is the mean of those eigenvalues in the static limit, and so needn't be the mean index squared. At 589 nm the three polarisations have indices of 1.73, 1.90 and 2.13, and coefficients 4πk/λ of 0.08, 0.19 and 0.83 per μm. Where the polarisations differ much, a real film or powder can be far from their mean, depending on its grains' size and orientation.", "Sunlight (AM1.5G) offers 22.7 mA/cm² above the band gap of 1.69 eV, of which a film 500 nm thick on a mirror, with no reflection at its front, absorbs 9.6 by direct transitions. With only the radiative loss of a perfect absorber with that gap, a film's efficiency would be 12.1%. That is as uncertain as the absorption near the edge.", "The shift exceeds the gap that it corrects, so the strength of the absorption near the edge is uncertain. Where that absorption is strong, the index is uncertain too, even at long wavelengths. A first run for the transitions at the least direct gap, which isn't listed, settled in another electronic state. It was repeated from the ground state's saved density, and its time includes finding that density again. That density is from an SCF without the optical output, with a smearing of 0.05 eV, starting moments of up to 0.80 μB (the ground state's reach 0.45) and the setting algorithm: direct_min, after 3 other starts had missed the state. The listed iterations are the optical run's alone. In a magnet one shift for all transitions is crude, and those within an ion's own shell, which colour many such crystals, are missing.", "The order of its spins splits polarisations that the given structure makes alike, so the spread of the onsets is unsure, and the birefringence may owe something to that order.", "HSE06 can hold up moments and open a false gap in a compound of a 4d or 5d metal that is really a metal, as many ruthenates and molybdates are."]}, "run_times": {"this_property": ["HSE06 single point with band energies (24 atoms, 16 k-points, bands at 5 k-points, spin-polarised): 2.2 min on 32 vCPUs (Intel Xeon).", "r²SCAN+rVV10 single point with independent-particle optics (24 atoms, 144 k-points, 72-point k-mesh for the optics, 254 bands, k·p interpolation between the k-points, spin-polarised): 4.3 min on 16 vCPUs (Intel Xeon).", "r²SCAN+rVV10 single point with independent-particle optics (24 atoms, 144 k-points, 1 k-point for the optics, 51 empty bands, spin-polarised): 19 min on 16 vCPUs (Intel Xeon).", "Together these used 7.4 vCPU-hours."]}}